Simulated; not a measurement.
{"material": "amorphous Ge₂₂Si₅Se₇₃", "family": "chalcogenide glasses", "design": {"Ge": 22, "As": 0, "Sb": 0, "Si": 5, "Ga": 0, "chalcogens": {"Se": 100}}, "nominal_atomic_percent": {"Ge": 22, "Si": 5, "Se": 73.0}, "method": "A learned potential (a NEP fitted to r²SCAN-D3) cooled 16 melts of about 400 atoms from 1400 K at 0.5 K/ps in LAMMPS. The melts were cooled under 0.1 GPa, which was then released. The densities and neighbours are the potential's, at 300 K, over the 16 that stayed amorphous. The mean coordination counts an atom's neighbours, which lie within 1.18 times the sum of the covalent radii. The neighbours are counted in the same way. The rest are means over small cells, which the potential quenched faster. r²SCAN-D3 in the DFT code relaxed the atoms without spin, in a cell whose volume the potential had set, and HSE06 was run on the result. A gap lies between a cell's highest filled and lowest empty levels at Γ. The gap without tail states leaves about four orbitals per hundred atoms out of each band. The formation energy is from the elements' crystals, with no correction. The quench is many orders of magnitude faster than any real melt's, and the glass has no hydrogen or pores, so a deposited film may be denser or lighter. This composition may crystallise or unmix when it is really melted. In tests r²SCAN-D3 lowered the potential's resting cells by 20 to 75 meV/atom, so the potential's structures are approximate.", "check_against_measurements": {"summary": "This method's density was compared with 44 bulk chalcogenide glasses. It was 5% low on average and 12% low at worst, and a change between any two was off by 4.4% (root mean square). Between like glasses of one series it did no better than keeping the volume of an atom constant. The error follows the composition, for a reason that is unchecked. Ge–As–Se glasses with at most 25% Ge and at least 60% Se were 6 to 10% too light and GeS₂ 12%, while selenides with 33 to 40% Ge were within 2%, glasses with Ga within about 3%, and tellurides 0 to 5% too light. The number density is the same quantity over the known mean mass, so it has the same errors. No deposited film was compared, and nor was any gap, formation energy or coordination number.", "properties": {"density": {"bar": "met", "least_change_taken_as_resolved": "13%"}, "number density": {"bar": "met", "least_change_taken_as_resolved": "13%"}}}, "density_g_per_cm3": {"mean": 3.742, "standard_error": 0.014}, "atoms_per_nm3": {"mean": 30.035, "standard_error": 0.114}, "mean_coordination": {"mean": 2.542, "standard_error": 0.001}, "formation_energy_ev_per_atom": {"mean": -0.174, "standard_error": 0.005}, "r2scan_gap_ev": {"mean": 0.937, "standard_error": 0.203}, "r2scan_gap_without_tail_states_ev": {"mean": 1.798, "standard_error": 0.085}, "hse06_gap_ev": {"mean": 1.417, "standard_error": 0.268}, "hse06_gap_without_tail_states_ev": {"mean": 2.405, "standard_error": 0.108}, "each_glass_density_g_per_cm3": [3.78, 3.736, 3.774, 3.758, 3.831, 3.792, 3.624, 3.743, 3.732, 3.756, 3.835, 3.67, 3.752, 3.671, 3.703, 3.718], "neighbours": {"Ge": {"Se": {"number": 3.991, "distance_angstrom": 2.387}}, "Si": {"Se": {"number": 4.0, "distance_angstrom": 2.294}}, "Se": {"Ge": {"number": 1.203, "distance_angstrom": 2.387}, "Si": {"number": 0.274, "distance_angstrom": 2.294}, "Se": {"number": 0.53, "distance_angstrom": 2.37}}}, "small_cells": {"asked": 6, "relaxed": 6, "with_hse06": 6, "whose_relaxation_ended_early": 0, "with_crystalline_order": 0}, "run_times": ["a learned potential's quench at 0.5 K/ps in LAMMPS, 4 melts to a run, 4 runs (400 atoms): 5,978 to 6,687 s each on 4 vCPUs (AMD EPYC).", "a learned potential's quench of 6 small cells in LAMMPS (81 atoms): 234 s on 4 vCPUs (AMD EPYC).", "r²SCAN-D3 relaxation, 6 runs (79 to 81 atoms): 145 to 508 s each on 16 vCPUs (AMD EPYC, Intel Xeon).", "r²SCAN-D3 single point, 6 runs (79 to 81 atoms): 10 to 35 s each on 16 vCPUs (AMD EPYC, Intel Xeon).", "HSE06 single point, 6 runs (79 to 81 atoms): 31 to 71 s each on 16 vCPUs (AMD EPYC, Intel Xeon)."]}